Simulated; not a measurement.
{"formula": "Pt3AuBe2", "space_group": "P4/mmm", "property": "relaxed structure and formation energy", "method": {"name": "r²SCAN", "program": "our DFT code", "known_error": "On alloys and other crystals with few anions or none in our tests, it missed measured formation enthalpies by 0.05 eV per atom and volumes by 1.5% on average. Its competing phases and elements may have used any of our builds. Put on one zero, their energies agreed within 0.13 meV per atom in nine of ten, but about one magnetic run in fifty ended in another state."}, "notes": ["A learned potential took the relaxation's first steps, and DFT finished it. No distortion of lower symmetry was looked for, except any that an order of spins or orbitals brings, so the crystal may be unstable against one.", "The values with spin–orbit coupling rest on a further run, with no atom moved. All the others leave it out. In our tests on six compounds, our DFT code and VASP differed by 0.01 eV per atom on average in the coupling's effect on the formation energy.", "The hull is built from a list of measured and predicted phases of these elements, in the same method. Most of those were relaxed by a learned potential and then loosely by DFT, which in a few left the potential's cell as it was.", "In our tests the cohesive energies of 22 transition metals missed by 0.4 eV per atom on average, and a compound carries its elements' errors in proportion.", "The states at the Fermi level are averaged over about 0.1 eV.", "A label such as Pt1 counts that element's sites, in the structure's order.", "The formation energy is relative to fcc Pt, fcc Au and hcp Be.", "Our list of phases has no other structure of this formula, so none was compared."], "structure": {"cell": {"a": 2.809, "c": 9.9}, "sites": [["Pt", "1a", 0, 0, 0], ["Pt", "2g", 0, 0, 0.2825], ["Au", "1d", 0.5, 0.5, 0.5], ["Be", "2h", 0.5, 0.5, 0.15]], "relaxed_in": "r²SCAN", "before_relaxation": {"source": "a calculated one from the Alexandria database", "space_group": "P4/mmm", "cell": {"a": 2.825, "c": 10.028}, "sites": [["Pt", "1a", 0, 0, 0], ["Pt", "2g", 0, 0, 0.2818], ["Au", "1d", 0.5, 0.5, 0.5], ["Be", "2h", 0.5, 0.5, 0.1493]]}}, "values": {"formation_energy_eV_per_atom": -0.559, "energy_above_hull_meV_per_atom": 12, "cohesive_energy_eV_per_atom": 5.24, "band_gap_eV": 0.0, "states_at_fermi_level_per_eV_per_atom": 0.25, "unenhanced_sommerfeld_coefficient_mJ_per_K2_per_mol_of_atoms": 0.6, "density_g_per_cm3": 17.01, "volume_Å3_per_atom": 13.02, "magnetic_order": "none", "formation_energy_with_spin_orbit_eV_per_atom": -0.537, "band_gap_with_spin_orbit_eV": 0.0, "states_at_fermi_level_with_spin_orbit_per_eV_per_atom": 0.25, "dimensions_of_bonding": 3, "is_polar": false, "nearest_neighbours_Å": {"Pt–Be": 2.38, "Au–Au": 2.81}, "neighbours": {"Pt1": "8 Be at 2.48 Å and 6 Pt (2 at 2.80 and 4 at 2.81 Å)", "Pt2": "4 Be at 2.38 Å, 5 Pt (1 at 2.80 and 4 at 2.81 Å) and 4 Au at 2.93 Å", "Au": "4 Au at 2.81 Å and 8 Pt at 2.93 Å [cuboctahedron]", "Be": "8 Pt (4 at 2.38 and 4 at 2.48 Å) and 4 Be at 2.81 Å"}, "shortest_distances_of_other_pairs_Å": {"Au–Be": 3.46}, "lowest_mixture_of_other_formulas": [{"formula": "Pt6Be5", "space_group": "Immm", "share_of_atoms": 0.458, "formation_energy_eV_per_atom": -0.765, "structure_is_by_analogy": true}, {"formula": "Pt2Be", "space_group": "I4/mmm", "share_of_atoms": 0.375, "formation_energy_eV_per_atom": -0.589, "structure_is_by_analogy": true}, {"formula": "Au", "share_of_atoms": 0.167}], "energy_above_that_mixture_meV_per_atom": 12}, "notes_on_the_results": {"notes": ["The relaxed crystal is itself among the listed phases, one from Alexandria.", "No lower state came from starting with parallel spins."]}, "run_times": {"relaxation_and_ground_state": ["The learned potential PET-MAD, first guess at the structure, which DFT may not use (6 atoms): 13 s on 4 vCPUs (Intel Xeon).", "Our DFT code, r²SCAN single point, 5 runs (6 atoms): from 7 s (392 k-points, light settings) to 12 s (392 k-points, spin-polarised, light settings) on 4 vCPUs (Intel Xeon), summing to 50 s.", "Our DFT code, r²SCAN relaxation (6 atoms, 484 k-points, 5 steps): 15 s on 4 vCPUs (Intel Xeon).", "Our DFT code, r²SCAN relaxation (6 atoms, 1,176 k-points, 5 steps): 10 s on 16 vCPUs (Intel Xeon).", "Our DFT code, r²SCAN single point with band energies (6 atoms, 588 k-points, bands at 255 k-points): 17 s on 4 vCPUs (Intel Xeon).", "Our DFT code, r²SCAN single point with density of states (6 atoms, 200 k-points, 1,600-point k-mesh for the density of states): 19 s on 4 vCPUs (Intel Xeon).", "Our DFT code, r²SCAN+SOC single point with density of states (6 atoms, 200 k-points, 1,600-point k-mesh for the density of states): 9 s on 16 vCPUs (Intel Xeon).", "Together these used 13 vCPU-minutes."]}}